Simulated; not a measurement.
{"formula": "Hf2RhAg3", "space_group": "P4mm", "property": "magnetic ground state among collinear orders", "method": {"name": "r²SCAN", "program": "dft", "known_error": "On metals with no moment on V to Ni or in an f shell in our tests, it told rightly whether a magnet has a net moment or is an antiferromagnet in 4 of 7, gave moments to 7 of 18 that have no magnetic order, and made weak magnets' moments several times too large. Its competing phases and elements may have used any of our builds. Put on one zero, their energies agreed within 0.13 meV per atom in nine of ten, but about one magnetic run in fifty ended in another state."}, "notes": ["The moments are spins alone, and a site's is that within a sphere whose radius is about 0.4 of its atom's shortest bond.", "A label such as Hf1 counts that element's sites, in the structure's order.", "The values with spin–orbit coupling rest on a further run, with no atom moved and the spins started along c. All the others leave it out."], "caution": "Some of these results are doubtful; see the notes after them.", "values": {"magnetic_order": "antiferromagnetic", "kind_of_order_is_decided_in_this_method": false, "net_moment_μB_per_formula_unit": 0.0, "site_moments_μB": {"Hf1": [0.19, -0.19], "Rh": [0.04, -0.04]}, "with_spin_orbit": {"sizes_of_spin_moments_μB": {"Hf": {"from": 0.0, "to": 0.18}}}, "without_it_on_the_same_k_points": {"sizes_of_spin_moments_μB": {"Hf": {"from": 0.0, "to": 0.19}}}, "list_of_orders": [{"order": "parallel spins", "energy_meV_per_magnetic_atom": 0}, {"order": "the ground state's order (spins opposed in all of the Hf1–Hf1 pairs at 8.87 Å)", "energy_meV_per_magnetic_atom": 1.7}, {"order": "no moments", "energy_meV_per_magnetic_atom": 21}]}, "structure": {"cell": {"a": 3.469, "c": 8.867}, "sites": [["Hf", "1a", 0, 0, 0], ["Hf", "1b", 0.5, 0.5, 0.4753], ["Rh", "1a", 0, 0, 0.3357], ["Ag", "1a", 0, 0, 0.6627], ["Ag", "1b", 0.5, 0.5, 0.1607], ["Ag", "1b", 0.5, 0.5, 0.8229]], "relaxed_in": "r²SCAN", "starting_structure": "a calculated one from the Open Quantum Materials Database"}, "ground_state": {"method": "r²SCAN", "program": "dft", "energy_above_hull_meV_per_atom": 98}, "notes_on_the_results": {"notes": ["By their coarse meshes of k-points, the list's energies can be several meV off.", "The magnetic order is undecided, since the lowest states are too close to rank with confidence. One of them has a net moment of 0.4 μB per formula unit, and the values are for another. Spins are parallel out to 7.76 Å, and opposed in all of the Hf1–Hf1 pairs at 8.87 Å and in all at 9.52 Å. The spins form alternating (001) layers, 8.9 Å apart. DFT often gives a metal weak moments that the real one lacks, so this one's may not be real.", "This is the lowest state found from seven collinear starts. The list's distances and energies, per magnetic atom, are from rougher runs with fewer k-points, on the structure relaxed from parallel spins. With the full k-points, and relaxed only where that promised a gain, this state lies 1.3 meV per magnetic atom below parallel spins. Relaxing this order promised next to no gain, so its structure is the one to which the parallel start relaxed. The atoms that count as magnetic here are half of the Hf."]}}